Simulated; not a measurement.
{"formula": "Ga2SbP", "space_group": "I-42d", "property": "point defect", "of": {"defect": "C on Sb's site"}, "method": {"name": "r²SCAN supercell at one k-point, searched from several starting structures in PBEsol, corrected for its size, and set against HSE06's band edges", "program": "VASP 6.6.1, with our DFT code for the band edges and the permittivity, and pydefect 0.10.1 for the correction", "known_error": "Twenty-four acceptors' levels were 0.26 eV from measured ones on average, and mostly too deep; formation energies were 0.5 eV off for Schottky and Frenkel pairs, nearly all in halides, and a like calculation of neutral oxygen vacancies was 0.8 eV off."}, "notes": ["Charges from +1 to −1 were calculated, in a supercell of 48 atoms whose images lie 10.8 Å apart. There, at one mean-value k-point, away from Γ, VASP relaxed ten defect structures with PBEsol, and then, with r²SCAN, the best at each charge that the defect held. A relaxation stops, often at its first step in the second functional, once it is predicted to gain under 4 meV more in the first or 8 meV in the second, and that gain is counted. One that runs out of steps may have up to 50 meV left. The size correction (after Kumagai and Oba) uses a static permittivity of 14.0.", "Only the nearest neighbours are listed, so longer bonds may be left out.", "The remaining notes are on the crystal's structure and ground state.", "The gap in r²SCAN is typically 20 to 30% too narrow, by our tests.", "With spin–orbit coupling a gap in r²SCAN is usually too narrow, so it needn't be nearer the real one than the gap without."], "caution": "Some of these results are doubtful; see the notes after them.", "structure": {"cell": {"a": 5.795, "c": 11.494}, "sites": [["Ga", "8d", 0.2872, 0.25, 0.125], ["Sb", "4a", 0, 0, 0], ["P", "4b", 0, 0, 0.5]], "relaxed_in": "r²SCAN", "starting_structure": "a calculated one from the Alexandria database"}, "values": {"host_band_gap_eV": 1.6, "stable_charges": [0, -1], "transition_levels": [{"charges": "0/-1", "above_valence_band_eV": 0.03, "below_conduction_band_eV": 1.57, "kind": "shallow acceptor"}], "formation_energy_with_fermi_level_at_valence_band_top_eV": {"0": 2.69, "-1": 2.72}, "formation_energy_with_fermi_level_in_mid_gap_eV": 1.92, "growth_for_these_energies": {"favours_the_defect": "most", "chemical_potentials_from_elements_at_0_K_eV": {"C": 0.0, "Sb": -0.47}, "in_equilibrium_with": ["the phases into which the crystal would decompose, in its place", "elemental C", "elemental Ga", "solid GaSb from the Materials Project"]}}, "ground_state": {"method": "r²SCAN", "program": "our DFT code", "energy_above_hull_meV_per_atom": 37, "magnetic_order": "none"}, "notes_on_the_results": {"notes": ["Aligned by the mean electrostatic potential, HSE06's valence-band top lies 0.19 eV below r²SCAN's, and its conduction-band bottom 0.19 eV above r²SCAN's, whose gap is 1.21 eV with the supercell's settings. These values leave out spin–orbit coupling, which narrows the ground state's gap by 0.10 eV. Unless it is said below, a deep level stays put while those edges move, so its depth changes by that edge's shift.", "The level (0/−1) is shallow: no deeper state of its hole was found by a search that began in PBEsol, and a hydrogen-like model with a calculated band mass of 0.39 free-electron masses binds it by roughly 0.027 eV.", "At a charge of −1, it has 4 Ga at 2.09 Å, where Sb had 4 Ga at 2.63 Å.", "These energies put the crystal 37 meV per atom above its competing phases of other formulas, so it is taken as level with them, which narrows the chemical potentials' range or fixes them.", "With the Fermi level at the valence-band top, the formation energy is 3.98 eV at a charge of +1. By these runs that charge is never stable, and in a larger cell the defect may not keep it."]}, "run_times": {"this_property": ["Our DFT code, r²SCAN single point (8 atoms, 75 k-points): 10 s on 4 vCPUs (Intel Xeon Platinum 8259CL).", "Our DFT code, HSE06 single point with band energies (8 atoms, 75 k-points, bands at 3 k-points): 62 s on 16 vCPUs (Intel Xeon).", "Our DFT code, r²SCAN single point with band energies (8 atoms, 5×5×5 k-mesh, bands at 4 k-points): 13 s on 4 vCPUs (Intel Xeon Platinum 8259CL).", "Our DFT code, r²SCAN DFPT Γ-point phonons, permittivity and Born charges with their ground state (8 atoms, 147 k-points, 9×9×9 k-mesh for the density and further k-points of its own for the field's response): 66 s on 16 vCPUs (AMD EPYC).", "pydefect, finite-size charge corrections, 9 runs: 2 to 3 s each on 4 vCPUs (Intel Xeon), summing to 21 s.", "Its runs, timed or not, include those on the perfect crystal, and any on an element, but not those behind its hull of competing phases."]}}